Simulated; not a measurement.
{"formula": "Cu3Sn", "space_group": "P6_3/mmc", "property": "dilute substitutional solute", "of": {"solute": "Si"}, "method": {"name": "r²SCAN supercell, relaxed in a fixed cell and corrected for its strain", "program": "dft", "known_error": "In pure non-magnetic metals, plain r²SCAN missed 22 measured heats of solution by 0.13 eV on average and up to 0.5, 32 changes of volume by 0.6 Å³ and up to 3.8, with transition metals' the worst, and 18 bindings with a vacancy by 0.07 eV and up to 0.2, and all three heats at saturation were 0.3 to 0.7 eV too high; no compound was checked."}, "notes": ["One atom of Si took the place of one of Sn or Cu in a supercell of 48 atoms that repeats every 9.5 Å, and the atoms were relaxed in the fixed cell. Each of two unlike sites was calculated.", "The values leave out spin–orbit coupling.", "The remaining notes are on the crystal's structure and ground state.", "r²SCAN puts grey tin, the reference for Sn, about 0.1 eV per atom too far below white tin, the metal (against the real difference in Mehl et al., arXiv:2010.07168). So a metal's formation energy can be about 0.1 eV too high for each Sn atom, as our fit to measured intermetallics also finds, with a wide scatter. That changes its energy above the hull only where elemental Sn is a competing phase."], "values": {"replaces": "Sn", "heat_of_solution_from_its_element_eV": -0.03, "chemical_potential_of_the_replaced_atom_for_that_heat_from_its_element_eV": 0.0, "heat_of_solution_at_saturation_eV": 0.38, "change_of_volume_Å3_per_solute_atom": -8.5}, "structure": {"cell": {"a": 5.512, "c": 4.27}, "sites": [["Cu", "6h", 0.8446, 0.6892, 0.25], ["Sn", "2c", "1/3", "2/3", 0.25]], "relaxed_in": "r²SCAN", "starting_structure": "a calculated one from the Materials Project"}, "ground_state": {"method": "r²SCAN", "program": "dft", "energy_above_hull_meV_per_atom": 26, "magnetic_order": "none"}, "notes_on_the_results": {"notes": ["Its heat of solution on Sn is −0.03 eV, counted from Si (space group Fd-3m). By these energies the host lies above a mixture of other phases, and so can't grow in equilibrium. The conditions that those would set stand in for its growth, with a chemical potential, counted from the element at 0 K, of 0.00 eV for Sn. The heat would be 0.97 eV on Cu. At saturation the heat on Sn is 0.38 eV, with chemical potentials, counted from the elements at 0 K, of −0.40 eV for Si and 0.00 eV for Sn, in equilibrium with elemental Cu, elemental Sn and solid Cu₄Si from our own calculations. That heat depends on how stable solid Cu₄Si really is, for which only a predicted structure was used. The higher the heat at saturation, the less dissolves. The host lies 26 meV per atom above its competing phases of other formulas, and is taken as level with them for the chemical potentials, which is a convention: setting them by the host and some of those phases could move a heat by many times that much.", "With the Si on Sn, relaxing moves the nearest atoms: 12 Cu by 0.14 Å inwards. The Si stays on the site, and as nearest neighbours has 12 Cu at 2.58 to 2.63 Å. By the cell's stress and the host's bulk modulus, each atom of Si would shrink the crystal by 8.5 Å³, or 60% of a mean atom's volume. For the fixed cell's strain, 0.03 eV has been taken off its energy there. For a large misfit, larger cells changed the heats by up to 0.2 eV in our three tests, and may change them by more. This state has no moments, and no run started with one on the solute.", "On Cu the Si would change the volume by +5.0 Å³, and has 10 Cu at 2.35 to 3.45 Å and 4 Sn at 2.91 to 3.04 Å.", "No site between the atoms was calculated. Each cell was relaxed again after the Si had been pushed 0.3 Å off its place, so that no symmetry could hold it. That gained no more than 0.02 eV. A lower form may still have been missed. Zero-point motion and the entropy of vibrations are left out."]}, "run_times": {"this_property": ["Choice of a supercell: 2 s on 16 vCPUs (Intel Xeon).", "r²SCAN single point, 3 runs (8 atoms, 1,296 k-points): 19 to 21 s each on 4 vCPUs (AMD EPYC), summing to 59 s.", "r²SCAN single point, 4 runs (48 atoms): from 52 s (3×3×3 k-mesh, spin-polarised) to 3.9 min (6×6×6 k-mesh) on 16 vCPUs (AMD EPYC), summing to 8.1 min.", "r²SCAN relaxation in a fixed cell, 6 runs (48 atoms, 3×3×3 k-mesh): from 33 s (4 steps) to 2.1 min (6 steps) on 16 vCPUs, summing to 8.0 min.", "Together these used 4.4 vCPU-hours.", "Its runs, timed or not, include those on the perfect crystal, but not any shared ones behind its elements' energies and its competing phases."]}}